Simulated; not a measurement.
{"formula": "Ti3Pd4As4", "space_group": "Pm", "property": "plasma frequency and Fermi velocity", "method": {"name": "r²SCAN", "program": "The DFT code and BoltzTraP2 26.3.1", "known_error": "In our tests on 28 metals, its plasma frequencies missed the measured ones by 13% in the median and were mostly too high, most of all in the magnets Fe and FeSn, at 1.7 and 2.6 times the measured."}, "notes": ["BoltzTraP2 interpolated the bands from 2263 irreducible k-points. The sums over the Fermi surface are at 300 K, without spin–orbit coupling. The plasma frequency is Drude's, unscreened. All electrons are taken to have one mean free path λ, which isn't calculated. Correlations that make electrons heavier are left out."], "caution": "Some of these results are doubtful; see the notes after them.", "structure": {"cell": {"a": 6.366, "b": 3.818, "c": 7.55, "beta": 91.03}, "sites": [["Ti", "1a", 0, 0, 0], ["Ti", "1a", 0.4962, 0, 0.1286], ["Ti", "1b", 0.5817, 0.5, 0.5046], ["Pd", "1a", 0.4037, 0, 0.7542], ["Pd", "1a", 0.8972, 0, 0.3835], ["Pd", "1b", 0.1876, 0.5, 0.2541], ["Pd", "1b", 0.6785, 0.5, 0.878], ["As", "1a", 0.3097, 0, 0.4376], ["As", "1a", 0.82, 0, 0.6978], ["As", "1b", 0.2651, 0.5, 0.9338], ["As", "1b", 0.7772, 0.5, 0.1936]], "relaxed_in": "r²SCAN", "starting_structure": "a calculated one from the Open Quantum Materials Database"}, "values": {"plasma_frequency_eV": 0.93, "rms_fermi_velocity_1e5_m_per_s": 1.71, "resistivity_times_mean_free_path_1e-16_ohm_m2": 108, "lowest_plasma_frequency_eV": 0.72, "highest_plasma_frequency_eV": 1.08, "resistivity_times_mean_free_path_along_best_axis_1e-16_ohm_m2": 88.7, "resistivity_times_mean_free_path_along_worst_axis_1e-16_ohm_m2": 186}, "ground_state": {"method": "r²SCAN", "program": "dft", "energy_above_hull_meV_per_atom": 2, "magnetic_order": "none"}, "notes_on_the_results": {"notes": ["The plasma frequency is 1.08 eV at 20° from [101], 0.95 along b and 0.72 at 11° from [10−1], with a root mean square of 0.93. On their own k-mesh, these sums have 0.19 states per eV and atom at the Fermi level.", "The resistivity times λ is 88.7 × 10⁻¹⁶ Ω m² along b, 89.3 at 23° from [101] and 186 at 13° from [10−1], with a harmonic mean of 108.", "In this method it has few carriers, whose number rests on a slight overlap of the bands, so these figures are only rough."]}, "run_times": {"this_property": ["r²SCAN single point with band energies, 8 runs (11 atoms, 240 k-points): from 21 s (bands at 112 k-points) to 83 s (bands at 1,131 k-points) on 16 vCPUs (AMD EPYC), summing to 6.0 min.", "BoltzTraP2, band interpolation and Boltzmann transport, 4 runs (11 atoms, 6 bands): from 4 s (112 irreducible k-points) to 26 s (2,263 irreducible k-points) on 4 vCPUs (AMD EPYC), summing to 41 s.", "Together these used 98 vCPU-minutes."]}}